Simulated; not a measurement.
{"what": "The least recoil energy that knocks Ni off a surface, as in sputtering and in the ion step of plasma atomic layer etching", "surface": "bare NiO(100)", "kick": "It's given to the Ni atom, along the outward normal.", "series": "Other records change the material, its ending, the modifier, its coverage, the kicked atoms or the angle.", "method": "Born–Oppenheimer molecular dynamics in plane-wave PAW DFT, with r²SCAN in VASP, a cutoff of 400 eV and no dipole correction. It has Γ alone, Gaussian smearing of 0.08 eV, whose free energy it follows, and the PAW files Ni and O.", "search": "The kicked atoms are given one common velocity, and the rest start still, at 0 K. Velocity Verlet moves them on VASP's forces, with no thermostat and a time step that keeps each move under about 0.1 Å. As bonds stretch, the electrons are solved again from spin-polarised starts, and a lower state is taken. A trial near the threshold then goes back to about where that state became the lower. The energy that it still gains is added to the outward motion of the kicked atoms and their ligands. A trial ends once the leading atom has turned back, or has come clear, with whatever it carries, by 2.5 Å more than the covalent radii's sum and at least 4 Å, or by 0.8 Å less once it's over the whole slab and pulled by under 0.2 eV/Å. One that does neither in 1.6 ps or 700 steps, or that nears the slab's next image, counts as not leaving. One that is clear counts as leaving if it has energy to spare. That is its kinetic energy along the normal, less the binding that remains and the numerical drift of the total energy, of which a hot molecule, or one with atoms that weren't kicked, is charged only its rise's share. The binding comes from the slab and the fragment calculated apart, each neutral and as it stands. Kicks are tried until one that takes it off and one that doesn't lie within 6%. That assumes that a stronger kick never does less, which can fail where the atom runs into others or can take them with it. Where that seemed likely, a weaker kick was tried too.", "limits": "This is one site and one direction, and counts only the first flight. What leaves is taken to be neutral, and the electrons stay in their lowest state that was found. Their total spin is free to change, which a real flight may be too quick for, and would then cost more. There are no vibrations, which would spread the threshold, and no spin–orbit coupling, which would lower it for a heavy open-shell atom. It isn't the ion energy at which sputtering begins, since an ion passes on only part of its energy, and that has to be turned outwards.", "check_against_measurements": "Three thresholds in r²SCAN were checked against electron-beam damage. A threshold's largest part is the energy to free an atom, which was checked by 24 elements' cohesive energies, without zero-point or spin–orbit terms. In r²SCAN those are a mean of 0.36 eV (6%) off, and the differences between elements 0.51 eV (25%), of which 94% have the right sign. The three thresholds meet the marks that were set beforehand, and those differences miss theirs, of 20%. Neither check has a surface of this sort, so it's unchecked.", "slab": "Ni₄₈O₄₈, over 138 Å². The slab was cut from the bulk crystal, with 3 planes, of which the lowest is held. Its (111) planes of Ni have opposed moments, and the lattice is cubic, at that state's relaxed volume. Its back is bare and relaxed. No Hubbard U is applied to Ni. Its lattice is r²SCAN+rVV10's, from our DFT code. Its free atoms were relaxed in r²SCAN in VASP, to a largest force of 0.03 eV/Å.", "threshold_in_r²SCAN": {"eV": 8.56, "between_eV": [8.327, 8.785], "found": "as the middle of those two kicks, to within 2.7%", "the_Ni_leaves_just_above_it_as": "Ni", "ratio_to_the_frozen_removal_energy": 1.06}, "the_kicked_atoms": {"about": "In r²SCAN, before the kick. Bonds are judged by distance, up to 1.25 times the covalent radii's sum, but none is counted between a compound's cations, and only one for an H on a non-metal. Bader's charges scatter by about 0.1 e between like atoms.", "kicked_mass_Da": 58.7, "depth_of_the_Ni_under_the_highest_atom_Å": 0.01, "bonds_to_the_rest_Å": {"Ni–O": [2.05, 2.07, 2.07, 2.08, 2.08]}, "Bader_charges_e": {"the_kicked_Ni": 1.21, "mean_of_the_atoms_that_hold_it": {"O": -1.21}}, "the_slab's_gap_on_these_k_points_eV": 1.68, "the_slab's_moment_μB": 0.0}, "frozen_removal_energy": {"about": "The energy to take the kicked atoms far away with every atom frozen, theirs and the slab's, as single points on the r²SCAN structure. The slab and the free atoms are each neutral, and each the lowest that a few starting spins led to. The other methods start from r²SCAN's electronic states, and only rVV10 has long-range dispersion. Nothing relaxes, so it's more than a desorption energy.", "eV": {"r²SCAN": 8.05, "r²SCAN+rVV10": 8.3, "PBEsol": 6.49, "RPBE": 5.12, "HSE06": 9.24}, "the_methods": "agree that it costs energy", "spread_eV": 4.12, "spread_%_of_r²SCAN's": 51.2, "moments_in_r²SCAN_μB": {"free Ni": 2, "the slab that is left": 0.02}}, "trials_in_r²SCAN": [{"kick_eV": 8.327, "outcome": "the Ni turned back", "after_fs": 344, "steps_calculated": 127, "highest_rise_Å": 3.69, "gained_by_changes_of_spin_state_eV": 0.36, "drift_of_the_total_energy_%_of_the_kick": -2.6}, {"kick_eV": 8.785, "outcome": "Ni leaves", "after_fs": 177, "steps_calculated": 66, "highest_rise_Å": 3.98, "kinetic_energy_along_the_normal_eV": 0.36, "binding_that_remains_eV": 0.13, "spare_eV": 0.43, "gained_by_changes_of_spin_state_eV": 0.27, "drift_of_the_total_energy_%_of_the_kick": -2.2}, {"kick_eV": 11.57, "outcome": "Ni leaves", "after_fs": 108, "steps_calculated": 51, "highest_rise_Å": 4.37, "kinetic_energy_along_the_normal_eV": 3.05, "binding_that_remains_eV": 0.05, "spare_eV": 3.21, "gained_by_changes_of_spin_state_eV": 0.03, "drift_of_the_total_energy_%_of_the_kick": -1.8}], "least_energy_of_a_particle_that_could_give_the_kick": {"about": "By the kinematics of one elastic head-on collision, from the r²SCAN threshold. They hold only for one direct hit from behind the atom, as by an electron that has crossed a thin foil, and aren't thresholds for a plasma's ions.", "an_ion_eV": {"He": 35.8, "Ne": 11.2, "Ar": 8.88, "Kr": 8.83, "Xe": 10.0}, "an_electron_keV": 193.0}, "tests_of_the_method": {"The frozen removal energy in r²SCAN on a shifted 2×2 mesh": {"eV": 8.18, "difference_eV": 0.13, "difference_%": 1.7}}, "structure": {"about": "In Å, with atoms counted from 0.", "cell": [[11.737, 0.0, 0.0], [0.0, 11.737, 0.0], [0.0, 0.0, 18.1]], "symbols": ["Ni", "Ni", "Ni", "Ni", "Ni", "Ni", "Ni", "Ni", "Ni", "Ni", "Ni", "Ni", "Ni", "Ni", "Ni", "Ni", "O", "O", "O", "O", "O", "O", "O", "O", "O", "O", "O", "O", "O", "O", "O", "O", "Ni", "Ni", "Ni", "Ni", "Ni", "Ni", "Ni", "Ni", "Ni", "Ni", "Ni", "Ni", "Ni", "Ni", "Ni", "Ni", "O", "O", "O", "O", "O", "O", "O", "O", "O", "O", "O", "O", "O", "O", "O", "O", "Ni", "Ni", "Ni", "Ni", "Ni", "Ni", "Ni", "Ni", "Ni", "Ni", "Ni", "Ni", "Ni", "Ni", "Ni", "Ni", "O", "O", "O", "O", "O", "O", "O", "O", "O", "O", "O", "O", "O", "O", "O", "O"], "positions": [[0.016, 11.733, 2.016], [0.016, 2.931, 2.016], [0.016, 5.865, 2.016], [0.016, 8.799, 2.016], [5.885, 11.733, 2.016], [5.885, 2.931, 2.016], [5.885, 5.865, 2.016], [5.885, 8.799, 2.016], [2.951, 11.733, 2.016], [2.951, 2.931, 2.016], [2.951, 5.865, 2.016], [2.951, 8.799, 2.016], [8.819, 11.733, 2.016], [8.819, 2.931, 2.016], [8.819, 5.865, 2.016], [8.819, 8.799, 2.016], [1.479, 1.464, 2.0], [1.479, 4.398, 2.0], [1.479, 7.332, 2.0], [1.479, 10.266, 2.0], [7.348, 1.464, 2.0], [7.348, 4.398, 2.0], [7.348, 7.332, 2.0], [7.348, 10.266, 2.0], [4.414, 1.464, 2.0], [4.414, 4.398, 2.0], [4.414, 7.332, 2.0], [4.414, 10.266, 2.0], [10.282, 1.464, 2.0], [10.282, 4.398, 2.0], [10.282, 7.332, 2.0], [10.282, 10.266, 2.0], [1.464, 1.464, 4.057], [1.464, 4.398, 4.057], [1.464, 7.332, 4.057], [1.464, 10.266, 4.057], [7.333, 1.464, 4.057], [7.333, 4.398, 4.057], [7.333, 7.332, 4.057], [7.333, 10.266, 4.057], [4.398, 1.464, 4.057], [4.398, 4.398, 4.057], [4.398, 7.332, 4.057], [4.398, 10.266, 4.057], [10.267, 1.464, 4.057], [10.267, 4.398, 4.057], [10.267, 7.332, 4.057], [10.267, 10.266, 4.057], [11.734, 11.733, 4.057], [11.734, 2.931, 4.057], [11.734, 5.865, 4.057], [11.734, 8.799, 4.057], [5.865, 11.733, 4.057], [5.865, 2.931, 4.057], [5.865, 5.865, 4.057], [5.865, 8.799, 4.057], [2.931, 11.733, 4.057], [2.931, 2.931, 4.057], [2.931, 5.865, 4.057], [2.931, 8.799, 4.057], [8.8, 11.733, 4.057], [8.799, 2.931, 4.057], [8.8, 5.865, 4.057], [8.8, 8.799, 4.057], [11.713, 11.733, 6.105], [11.713, 2.93, 6.104], [11.713, 5.865, 6.105], [11.713, 8.799, 6.105], [5.844, 11.733, 6.104], [5.844, 2.93, 6.104], [5.844, 5.865, 6.104], [5.844, 8.799, 6.104], [2.91, 11.733, 6.104], [2.91, 2.93, 6.104], [2.91, 5.865, 6.104], [2.91, 8.799, 6.105], [8.779, 11.733, 6.105], [8.778, 2.93, 6.104], [8.778, 5.865, 6.104], [8.778, 8.799, 6.104], [1.448, 1.463, 6.116], [1.448, 4.398, 6.117], [1.448, 7.332, 6.117], [1.448, 10.266, 6.117], [7.317, 1.464, 6.116], [7.317, 4.398, 6.116], [7.317, 7.332, 6.116], [7.317, 10.266, 6.117], [4.383, 1.463, 6.116], [4.382, 4.398, 6.116], [4.382, 7.332, 6.117], [4.382, 10.266, 6.117], [10.251, 1.463, 6.117], [10.251, 4.398, 6.116], [10.251, 7.332, 6.117], [10.251, 10.266, 6.117]], "held_atoms": [0, 1, 2, 3, 4, 5, 6, 7, 8, 9, 10, 11, 12, 13, 14, 15, 16, 17, 18, 19, 20, 21, 22, 23, 24, 25, 26, 27, 28, 29, 30, 31], "kicked_atoms": [64], "direction_of_the_kick": [0, 0, 1], "moves_of_over_0.2_Å_by_the_end_of_the_trial_at_8.785_eV": {"Ni 64": [-0.13, -0.03, 3.98], "O 80": [0.18, 0.15, 0.08], "O 83": [0.15, -0.14, 0.07], "O 95": [-0.19, -0.17, 0.05]}}, "run_times": ["r²SCAN relaxation in VASP (96 atoms): 370 s on 32 vCPUs (Intel Xeon).", "single point in VASP (r²SCAN), 6 runs (95 to 96 atoms): 142 to 1,187 s each on 32 vCPUs (AMD EPYC, Intel Xeon).", "single points of a free atom or molecule in VASP, in several spin states (r²SCAN) (1 atoms): 456 s on 16 vCPUs (AMD EPYC).", "a leg of a r²SCAN trajectory in VASP, 17 runs (96 atoms): 2,669 to 7,458 s each on 32 vCPUs (AMD EPYC, Intel Xeon).", "single points in VASP (r²SCAN, r²SCAN+rVV10, PBEsol, RPBE), 2 runs (95 to 96 atoms): 439 to 2,026 s each on 32 vCPUs (AMD EPYC).", "single points of a free atom or molecule in VASP, in several spin states (r²SCAN, r²SCAN+rVV10, PBEsol, RPBE) (1 atoms): 834 s on 16 vCPUs (AMD EPYC).", "r²SCAN single point in VASP, with Bader's charges by critic2 (96 atoms): 344 s on 32 vCPUs (AMD EPYC).", "single points in VASP (r²SCAN, HSE06), 2 runs (95 to 96 atoms): 949 to 2,270 s each on 32 vCPUs (AMD EPYC, Intel Xeon).", "single points of a free atom or molecule in VASP, in several spin states (r²SCAN, HSE06) (1 atoms): 573 s on 16 vCPUs (AMD EPYC)."]}